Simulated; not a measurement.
{"formula": "PdSeO3", "space_group": "C2/m", "property": "point defect", "of": {"defect": "F on O's site", "site": ["O", "8j", 0.2244, 0.3083, 0.7096]}, "method": {"name": "DD-RSH-CAM supercell at one k-point, with the atoms held where r²SCAN+rVV10 left them after a search in PBEsol, and corrected for its size", "program": "VASP 6.6.1, with our DFT code for the band gap and the permittivities, and pydefect 0.10.1 for the correction", "known_error": "Seventeen donors' levels were 0.19 eV from measured ones on average, but the six deeper than 0.1 eV were 0.4 off and the worst 1.7."}, "notes": ["Charges from +1 to −1 were calculated, in a supercell of 50 atoms whose images lie 9.7 Å apart. There, at one mean-value k-point, away from Γ, VASP relaxed 13 defect structures with PBEsol, and then, with r²SCAN+rVV10, the best at each charge that the defect held. A relaxation stops, often at its first step in the second functional, once it is predicted to gain under 4 meV more in the first or 8 meV in the second, and that gain is counted. One that runs out of steps may have up to 50 meV left. The size correction (after Kumagai and Oba) uses a static permittivity of 5.1 to 7.6 by axis. Of two sites it is on the one that is lowest at a charge of +1, by 0.17 eV in PBEsol. Its other charges were started only there, and on another site its levels may differ.", "VASP then ran DD-RSH-CAM on three of the defect's structures and on the perfect cell, with the atoms held. Those are the states that were stable in r²SCAN or might become so, and the hybrid hasn't tested any other charge. The valence-band top is the perfect cell's highest level, moved by r²SCAN's step from its k-point to the true top, and the gap of 3.7 eV is DD-RSH-CAM's by our DFT code. DD-RSH-CAM's share of exact exchange falls from 100% at short range to 20% at long range, which is the inverse of the crystal's electronic permittivity, and is half way between at 0.4 Å. Where a band edge is made of d levels whose shell isn't full, DD-RSH-CAM's gap can be far too wide: by 1 to 3 eV in the monoxides from MnO to NiO (Liu et al., 2020, J. Phys.: Condens. Matter 32, 015502). In our tests it is 0.7 eV too wide in TiO₂, whose shell is empty, and in LiCoO₂, whose cobalt has no moment, it is 6.5 eV where HSE06 gives 4.2.", "Only the nearest neighbours are listed, so longer bonds may be left out."], "caution": "Some of these results are doubtful; see the notes after them.", "values": {"host_band_gap_eV": 3.73, "stable_charges": [1, 0, -1], "transition_levels": [{"charges": "+1/0", "above_valence_band_eV": 2.24, "below_conduction_band_eV": 1.49}, {"charges": "0/-1", "above_valence_band_eV": 3.45, "below_conduction_band_eV": 0.28}]}, "structure": {"cell": {"a": 6.582, "b": 7.082, "c": 7.017, "beta": 117.35}, "sites": [["Pd", "4e", 0.25, 0.25, 0], ["Se", "4i", 0.1691, 0, 0.3556], ["O", "4i", 0.1136, 0, 0.8655], ["O", "8j", 0.2244, 0.3083, 0.7096]], "relaxed_in": "r²SCAN+rVV10", "starting_structure": "a calculated one from the Materials Project"}, "ground_state": {"method": "r²SCAN+rVV10", "program": "our DFT code", "energy_above_hull_meV_per_atom": 7, "magnetic_order": "none"}, "notes_on_the_results": {"notes": ["As the Fermi level rises through the gap, the defect's charge goes from +1 to 0, then −1. (+1/0) lies 2.24 eV above the valence-band top and 1.49 eV below the conduction-band bottom. (0/−1) lies 3.45 eV above the valence-band top and 0.28 eV below the conduction-band bottom.", "Counting from the valence-band top, the study from r²SCAN+rVV10's energies, in HSE06's gap of 2.2 eV, has (+1/0) at 1.22 eV; (0/−1) at 1.81 eV. That puts (+1/0) 0.98 eV and (0/−1) 0.38 eV below HSE06's conduction-band bottom.", "At a charge of +1, it has 1 Se at 1.93 Å and 1 Pd at 2.09 Å, where O had 1 Se at 1.68 Å and 1 Pd at 2.01 Å. At a charge of 0, with one unpaired electron and 61% of the atoms' spin on one Se, it has 1 Pd at 1.97 Å and 1 Se at 2.37 Å, where O had 1 Se at 1.68 Å and 1 Pd at 2.01 Å, and lies 0.7 Å off the site. At a charge of −1, it has 1 Pd at 1.99 Å, where O had 1 Se at 1.68 Å and 1 Pd at 2.01 Å (of which 1 Se is now 2.56 Å away), and lies 1.2 Å off the site.", "At a charge of −1, DD-RSH-CAM leaves a force of 1.6 eV/Å, net of any in the perfect cell, on an atom, so that state might gain up to some tenths of an eV by relaxing.", "The remaining notes are on the crystal's structure and ground state.", "In our tests on compounds of Rh, Ir, Pd, Pt or Au with oxygen or a halogen, so narrow a gap in r²SCAN+rVV10 was typically 45 to 65% narrower than HSE06's, which may itself be too wide."]}, "run_times": {"this_property": ["Our DFT code, r²SCAN DFPT permittivity and Born charges with their ground state (10 atoms, 288 k-points, further k-points of its own for the field's response): 62 s on 16 vCPUs (AMD EPYC).", "Our DFT code, RPA@r²SCAN dielectric matrix at one q-point with its ground state (10 atoms, 9 k-points, 1,304 empty bands, 150 eV screening cutoff): 19 s on 16 vCPUs (AMD EPYC).", "Our DFT code, DD-RSH-CAM single point (10 atoms, 128 k-points): 76 s on 16 vCPUs (AMD EPYC).", "Our DFT code, DD-RSH-CAM's screened stand-in single point with band energies (10 atoms, 128 k-points, bands at 2 k-points): 99 s on 16 vCPUs (AMD EPYC).", "Our DFT code, r²SCAN single point, 2 runs (10 atoms): 7 s (64 k-points) and 10 s (288 k-points) on 4 vCPUs (AMD EPYC).", "Our DFT code, r²SCAN single point with band energies (10 atoms, 144 k-points, bands at 258 k-points): 8 s on 16 vCPUs (AMD EPYC).", "Our DFT code, r²SCAN single point with band energies, 2 runs (10 atoms, 144 k-points): 7 s (bands at 22 k-points) and 11 s (bands at 4 k-points) on 4 vCPUs.", "Our DFT code, HSE06 single point with band energies (10 atoms, 128 k-points, bands at 2 k-points): 52 s on 16 vCPUs (AMD EPYC).", "Our DFT code, r²SCAN DFPT Γ-point phonons, permittivity and Born charges with their ground state (10 atoms, 288 k-points, further k-points of its own for the field's response): 3.7 min on 16 vCPUs (Intel Xeon).", "pydefect, finite-size charge corrections, 14 runs: 2 to 3 s each on 4 vCPUs, summing to 32 s.", "Its runs, timed or not, include those on the perfect crystal, and the semilocal search for the defect's structures."]}}